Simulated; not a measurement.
{"material": "P4₂/nmc ZrO₂(101) on monolayer WS₂", "what": "A dielectric film's permittivity, and the inverse capacitance of its ideal interface, calculated in r²SCAN+rVV10", "check_against_measurements": "The interface capacitance from this method failed its check against measurements, so it is only an ideal, abrupt interface's and shouldn't be taken for a real device's. On six measured capacitors it did worse than guessing, being about 60 m²/F too low for two of amorphous Al₂O₃, for which sapphire stood in, and from 7 too low to 9 too high for the others. The permittivities were far better than guessing, but also missed the bars that were set beforehand: the static one through a few crystals with soft modes, and the electronic one narrowly.", "cell": {"method": "Both lattices are from r²SCAN+rVV10 in VASP, and the channel is strained to fit the film. This is the pair's smallest fit, whose faces needn't be those that would grow. The learned potential PET-MAD, with D3's dispersion, relaxed 32 placings and chose the endings and how the two lie, on a thicker channel that was then cut to one layer. r²SCAN+rVV10 in our DFT code then relaxed the stack to 0.01 eV/Å, within any symmetry that it nearly had, and with the channel's furthest plane of atoms held where that potential left it. The DFT runs have no spin. It wasn't searched for unstable modes, and nothing tests whether the two would react.", "film": {"bulk_lattice_lengths_A": [3.596, 3.596, 5.201], "atoms": 144, "thickness_between_outer_atoms_A": 22.4, "plane_at_the_interface_before_relaxing": "6 O"}, "channel": {"bulk_lattice_lengths_A": [3.167, 3.167, 12.419], "atoms": 24, "thickness_between_outer_atoms_A": 3.2, "plane_at_the_interface_before_relaxing": "8 S", "strain_in_the_plane": "−0.2% and −1.7%"}, "shortest_distance_across": "3.01 Å, from the channel's S to the film's O"}, "warnings": ["The film meets the channel with a bare cut of its crystal, whose atoms lack neighbours. A real, passivated face may lie further off, and each Å of vacuum adds 11.3 m²/F."], "definitions": "The permittivity is along the film's normal. For a film of thickness t, 1/C per area is t/(ε ε₀) plus this one interface's inverse capacitance, and a capacitor's other interface adds its own. t counts from where the film would begin if all its atoms had the density of its middle, and each Å by which that plane is moved into the film adds 11.29/ε m²/F. A negative value only means that the film acts thinner than t. The added oxide thickness is the same quantity in Å of SiO₂. The channel's quantum capacitance is left out, and is a further term in series, which can be far larger. Here t counts from 2.19 Å above the channel's highest atom. Our DFT code's own output counts t from the input's dielectric_boundary, midway between the two sides, so it prints another value.", "with_relaxed_ions": {"method": "r²SCAN+rVV10, on 6×3 k-points with 0.026 eV of Fermi–Dirac smearing. A charged sheet over the film draws in 3×10¹² electrons per cm², and the values come from a straight line through the potential's change in the film. The ions relax in its field, at 0 K, with the film free along its normal and in shear but clamped in its plane. Constant forces cancel those that the first relaxation left.", "program": "Our DFT code (PAW, 500 eV)", "known_error": "The permittivity was a median of 4% from measurements at room temperature, on 39 crystals, but four of the five measured above 30 came out 18 to 110% too high. The inverse capacitance failed its check, and in trials on about 40 stacks a thicker film, a tighter relaxation or an electrode's finer k-mesh moved it by up to 0.8 m²/F, but for one that then fell into another structure.", "warnings": ["Some of these results are doubtful; see the notes after them."], "why_null": "The film is too thin or uneven for one permittivity, which varies by 4% in its middle.", "errors_from_the_lines_bend_and_any_leak_alone": {"permittivity": 2.0, "inverse_capacitance_m2_per_F": 0.1}, "static_permittivity": null, "inverse_interface_capacitance_m2_per_F": 9.9, "added_oxide_thickness_A": 3.4, "notes_on_the_results": {"warnings": ["The gate stack's results may be inaccurate because the permittivity varies by 3.9% near the middle of the film. Use a thicker film of one material.", "So high a permittivity rests on a soft mode, and is very sensitive to the lattice and the temperature."]}}, "with_frozen_ions": {"method": "r²SCAN+rVV10, on 6×3 k-points with 0.026 eV of Fermi–Dirac smearing. A charged sheet over the film draws in 3×10¹² electrons per cm², and the values come from a straight line through the potential's change in the film. The ions are frozen.", "program": "Our DFT code (PAW, 500 eV)", "known_error": "The permittivity was 5% too high on average, against 36 measured crystals. This inverse capacitance wasn't compared with measurements. A k-mesh twice as fine moved it by up to 0.3 m²/F on ten electrodes. VASP repeated it within 0.5 on five of the six stacks that had a value in both codes.", "errors_from_the_lines_bend_and_any_leak_alone": {"permittivity": 0.004, "inverse_capacitance_m2_per_F": 0.02}, "electronic_permittivity": 5.11, "inverse_interface_capacitance_m2_per_F": 10.5, "added_oxide_thickness_A": 3.6}, "bulk_crystal": {"method": "The dielectric response of the film's bulk crystal in r²SCAN+rVV10, along the film's normal, at 0 K and in a fixed cell", "program": "our DFT code", "known_error": "Against measurements, the electronic value was 5% too high on average (41 crystals). The static one was a median of 5% off (43), but up to 60% too high where a mode is soft, and over three times too high in rutile.", "warnings": ["Some of these results are doubtful; see the notes after them."], "pressure_at_this_lattice_GPa": -0.3, "static_permittivity": 49.9, "electronic_permittivity": 5.11, "notes_on_the_results": {"warnings": ["The static dielectric tensor may be off by 0.1% because a polar mode is soft. Rerun with .accuracy('high') and without any SCF tolerance, then compare the two tensors."]}}, "structure": {"about": "As relaxed above. The first 144 atoms are the film's.", "cell_in_the_plane_A": [[0.0, 6.323], [-10.788, 0.0]], "symbols": "O O Zr Zr O O O O Zr Zr O O O O Zr Zr O O O O Zr Zr O O O O Zr Zr O O O O Zr Zr O O O O Zr Zr O O O O Zr Zr O O O O Zr Zr O O O O Zr Zr O O O O Zr Zr O O O O Zr Zr O O O O Zr Zr O O O O Zr Zr O O O O Zr Zr O O O O Zr Zr O O O O Zr Zr O O O O Zr Zr O O O O Zr Zr O O O O Zr Zr O O O O Zr Zr O O O O Zr Zr O O O O Zr Zr O O O O Zr Zr O O S W S S W S S W S S W S S W S S W S S W S S W S", "positions_A": "-5.41 3.66 34.31; -7.18 0.17 34.11; -7.16 2.48 33.38; -5.39 5.54 33.50; -5.38 1.59 32.81; -7.19 4.35 32.56; -5.39 5.76 31.41; -7.18 2.22 31.16; -7.18 4.53 30.50; -5.38 1.32 30.56; -5.38 3.65 29.93; -7.19 0.10 29.66; -5.39 1.52 28.47; -7.18 4.27 28.17; -7.18 0.25 27.58; -5.38 3.40 27.59; -5.38 5.72 26.99; -7.18 2.13 26.70; -5.38 3.58 25.52; -7.18 -0.01 25.22; -7.18 2.30 24.63; -5.38 5.45 24.64; -5.38 1.44 24.04; -7.18 4.18 23.75; -5.39 5.63 22.57; -7.18 2.04 22.27; -7.18 4.35 21.67; -5.38 1.18 21.69; -5.38 3.49 21.09; -7.19 6.22 20.79; -5.39 1.35 19.62; -7.18 4.07 19.33; -7.17 0.08 18.72; -5.38 3.23 18.73; -5.39 5.53 18.14; -7.17 1.95 17.83; -5.37 3.39 16.65; -7.18 6.15 16.37; -7.18 2.13 15.73; -5.38 5.28 15.77; -5.36 1.27 15.15; -7.18 4.01 14.89; -5.46 5.48 13.71; -7.16 1.83 13.46; -7.22 4.23 12.81; -5.28 1.08 12.95; -5.35 3.29 12.23; -7.41 6.05 11.93; -1.81 3.66 34.31; -3.59 0.17 34.11; -3.57 2.48 33.38; -1.79 5.54 33.50; -1.78 1.59 32.81; -3.60 4.35 32.56; -1.79 5.76 31.41; -3.58 2.22 31.16; -3.59 4.53 30.50; -1.78 1.32 30.56; -1.79 3.65 29.93; -3.59 0.10 29.66; -1.79 1.52 28.47; -3.59 4.27 28.17; -3.59 0.25 27.58; -1.79 3.40 27.59; -1.79 5.72 26.99; -3.59 2.13 26.70; -1.79 3.58 25.52; -3.59 -0.01 25.22; -3.59 2.30 24.63; -1.79 5.46 24.64; -1.79 1.44 24.04; -3.59 4.18 23.75; -1.79 5.63 22.57; -3.59 2.04 22.27; -3.59 4.35 21.68; -1.79 1.18 21.69; -1.79 3.49 21.09; -3.59 6.23 20.80; -1.78 1.35 19.62; -3.59 4.09 19.33; -3.59 0.07 18.72; -1.79 3.22 18.74; -1.79 5.54 18.14; -3.59 1.95 17.86; -1.84 3.40 16.66; -3.59 6.17 16.38; -3.57 2.18 15.78; -1.79 5.29 15.82; -1.77 1.25 15.18; -3.62 4.07 14.89; -1.80 5.46 13.76; -3.54 1.92 13.55; -3.59 4.28 12.82; -1.74 1.01 12.95; -1.81 3.33 12.22; -3.61 6.20 12.03; -9.00 3.66 34.31; -10.78 0.17 34.11; -10.76 2.48 33.38; -8.98 5.54 33.50; -8.97 1.59 32.81; 0.00 4.35 32.56; -8.99 5.76 31.41; -10.77 2.22 31.16; -10.78 4.53 30.50; -8.98 1.32 30.56; -8.98 3.65 29.93; 0.01 0.09 29.66; -8.98 1.52 28.47; 0.01 4.27 28.17; 0.01 0.25 27.58; -8.98 3.40 27.59; -8.98 5.72 26.99; 0.01 2.13 26.70; -8.98 3.58 25.52; 0.01 -0.01 25.22; 0.01 2.30 24.63; -8.98 5.45 24.64; -8.98 1.44 24.04; 0.01 4.18 23.75; -8.98 5.62 22.57; 0.01 2.04 22.27; 0.01 4.35 21.68; -8.98 1.18 21.68; -8.98 3.49 21.09; 0.02 6.22 20.80; -8.98 1.35 19.61; 0.01 4.09 19.32; 0.01 0.08 18.72; -8.98 3.23 18.74; -8.97 5.53 18.15; -0.01 1.96 17.84; -8.98 3.37 16.65; -10.77 6.14 16.40; -10.75 2.14 15.75; -8.97 5.27 15.83; -8.97 1.25 15.14; -0.03 4.03 14.92; -9.01 5.40 13.79; -10.77 1.89 13.49; -10.78 4.23 12.84; -8.95 0.93 12.88; -8.99 3.29 12.20; 0.01 6.12 12.02; -9.10 5.01 6.01; -10.00 0.27 7.59; -9.10 5.01 9.16; -6.41 3.43 6.01; -7.30 5.02 7.59; -6.41 3.44 9.16; -9.09 1.84 6.02; -9.98 3.43 7.58; -9.10 1.84 9.17; -6.40 0.27 6.01; -7.29 1.85 7.59; -6.38 0.27 9.15; -3.71 5.01 6.00; -4.59 0.27 7.58; -3.70 5.00 9.15; -1.00 3.43 6.00; -1.90 5.01 7.57; -1.00 3.43 9.15; -3.71 1.85 6.00; -4.60 3.43 7.58; -3.70 1.85 9.16; -1.00 0.27 6.00; -1.90 1.85 7.57; -1.02 0.28 9.15"}, "run_times": ["structure search with the learned potential PET-MAD and D3 (192 atoms): 339 s on 16 vCPUs (AMD EPYC).", "r²SCAN+rVV10 relaxation of the stack in our DFT code (168 atoms): 608 s on 32 vCPUs (AMD EPYC).", "r²SCAN+rVV10 gating of the stack with frozen ions in our DFT code (168 atoms): 679 s on 32 vCPUs (AMD EPYC).", "r²SCAN+rVV10 gating of the stack with relaxed ions in our DFT code (168 atoms): 8,680 s on 60 vCPUs (Intel Xeon).", "r²SCAN+rVV10 dielectric response of the bulk crystal in our DFT code (6 atoms): 16 s on 16 vCPUs (AMD EPYC)."]}